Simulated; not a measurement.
{"formula": "Cu2MgSnTe4", "space_group": "I-4", "property": "point defect", "of": {"defect": "Li on Mg's site"}, "method": {"name": "r²SCAN+rVV10 supercell at one k-point, searched from several starting structures in PBEsol, corrected for its size, and set against HSE06's band edges", "program": "VASP 6.6.1, with our DFT code for the band edges and the permittivity, and pydefect 0.10.1 for the correction", "known_error": "Twenty-four acceptors' levels were 0.26 eV from measured ones on average, and mostly too deep; formation energies were 0.5 eV off for Schottky and Frenkel pairs, nearly all in halides, and a like calculation of neutral oxygen vacancies was 0.8 eV off."}, "notes": ["Charges from +1 to −1 were calculated, in a supercell of 48 atoms whose images lie 11.6 Å apart. There, at one mean-value k-point, away from Γ, VASP relaxed eight defect structures with PBEsol, and then, with r²SCAN+rVV10, the best at each charge that the defect held. A relaxation stops, often at its first step in the second functional, once it is predicted to gain under 4 meV more in the first or 8 meV in the second, and that gain is counted. One that runs out of steps may have up to 50 meV left. The size correction (after Kumagai and Oba) uses a static permittivity of 11.8 to 12.0 by axis, from our DFT code's perturbation theory with r²SCAN. That functional gives this crystal a direct gap of only 0.30 eV, so the permittivity is a rough one, from a coarse k-mesh that avoids the points of high symmetry.", "Only the nearest neighbours are listed, so longer bonds may be left out.", "The remaining notes are on the crystal's structure and ground state.", "The ground state's two gaps alone don't show whether spin–orbit coupling has inverted the bands.", "r²SCAN+rVV10 puts Cu's and Ag's filled d levels too high, so such a compound's gap is typically 0.6 to 1.1 eV too narrow, and can close.", "With spin–orbit coupling a gap in r²SCAN+rVV10 is usually too narrow, unless the bands are inverted, so it needn't be nearer the real one than the gap without."], "caution": "Some of these results are doubtful; see the notes after them.", "structure": {"cell": {"a": 6.178, "c": 12.358}, "sites": [["Cu", "2a", 0, 0, 0], ["Cu", "2c", 0, 0.5, 0.25], ["Mg", "2b", 0, 0, 0.5], ["Sn", "2d", 0, 0.5, 0.75], ["Te", "8g", 0.2196, 0.2509, 0.1233]], "relaxed_in": "r²SCAN+rVV10", "starting_structure": "a calculated one from the Open Quantum Materials Database"}, "values": {"host_band_gap_eV": 0.71, "stable_charges": [0, -1], "transition_levels": [{"charges": "0/-1", "above_valence_band_eV": 0.05, "below_conduction_band_eV": 0.66, "kind": "shallow acceptor"}], "formation_energy_with_fermi_level_at_valence_band_top_eV": {"0": 0.43, "-1": 0.48}, "formation_energy_with_fermi_level_in_mid_gap_eV": 0.12, "growth_for_these_energies": {"favours_the_defect": "most", "chemical_potentials_from_elements_at_0_K_eV": {"Li": -1.72, "Mg": -1.97}, "in_equilibrium_with": ["the phases into which the crystal would decompose, in its place", "solid MgTe from the Materials Project", "solid Li₂Te from the Materials Project", "solid MgTe₂ from the Materials Project"]}}, "ground_state": {"method": "r²SCAN+rVV10", "program": "our DFT code", "energy_above_hull_meV_per_atom": 30, "magnetic_order": "none"}, "notes_on_the_results": {"notes": ["Aligned by the mean electrostatic potential, HSE06's valence-band top lies 0.41 eV below r²SCAN+rVV10's, and its conduction-band bottom 0.09 eV above r²SCAN+rVV10's, whose gap is 0.21 eV with the supercell's settings. These values leave out spin–orbit coupling, which narrows the ground state's gap by 0.15 eV. Unless it is said below, a deep level stays put while those edges move, so its depth changes by that edge's shift.", "The level (0/−1) is shallow: no deeper state of its hole was found by a search that began in PBEsol, and a hydrogen-like model with a calculated band mass of 0.49 free-electron masses binds it by roughly 0.047 eV.", "At a charge of −1, it has 4 Te at 2.68 Å, where Mg had 4 Te at 2.77 Å.", "These energies put the crystal 30 meV per atom above its competing phases of other formulas, so it is taken as level with them, which narrows the chemical potentials' range or fixes them.", "With the Fermi level less than 0.23 eV below the conduction-band bottom its energy is below zero, so it would form until it had pushed the Fermi level back."]}, "run_times": {"this_property": ["Our DFT code, r²SCAN single point, 2 runs (8 atoms): 8 s (36 k-points) and 13 s (144 k-points) on 4 vCPUs (AMD EPYC).", "Our DFT code, r²SCAN single point with band energies, 3 runs (8 atoms, 5×5×5 k-mesh): from 11 s (bands at 3 k-points) to 29 s (bands at 80 k-points) on 4 vCPUs (AMD EPYC), summing to 53 s.", "Our DFT code, HSE06 single point with band energies, 2 runs (8 atoms, 75 k-points): 70 s (bands at 3 k-points) and 91 s (bands at 2 k-points) on 16 vCPUs.", "Our DFT code, HSE06 single point (8 atoms, 75 k-points): 54 s on 16 vCPUs (Intel Xeon).", "Our DFT code, r²SCAN single point with band energies (8 atoms, 75 k-points, bands at 4 k-points): 14 s on 4 vCPUs (Intel Xeon).", "Our DFT code, r²SCAN DFPT permittivity and Born charges with their ground state (8 atoms, 32 k-points): 14 min on 4 vCPUs (Intel Xeon).", "Our DFT code, r²SCAN DFPT Γ-point phonons with their ground state (8 atoms, 32 k-points): 14 min on 16 vCPUs (Intel Xeon).", "pydefect, finite-size charge corrections, 7 runs: 2 s each on 4 vCPUs (Intel Xeon), summing to 14 s.", "Its runs, timed or not, include those on the perfect crystal, and any on an element, but not those behind its hull of competing phases."]}}